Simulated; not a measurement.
{"formula": "CsTmS2", "space_group": "R-3m", "property": "point defect", "of": {"defect": "Cs on Tm's site"}, "method": {"name": "DD-RSH-CAM supercell at one k-point, with the atoms held where r²SCAN+rVV10 left them after a search in PBEsol, and corrected for its size", "program": "VASP 6.6.1, with our DFT code for the band gap and the permittivities, and pydefect 0.10.1 for the correction"}, "notes": ["Charges from 0 to −2 were calculated, in a supercell of 48 atoms whose images lie 11.5 Å apart. There, at one mean-value k-point, away from Γ, VASP relaxed eight defect structures with PBEsol, and then, with r²SCAN+rVV10, the best at each charge that the defect held. A relaxation stops, often at its first step in the second functional, once it is predicted to gain under 4 meV more in the first or 8 meV in the second, and that gain is counted. One that runs out of steps may have up to 50 meV left. The size correction (after Kumagai and Oba) uses a static permittivity of 8.8 to 12.7 by axis.", "Only the nearest neighbours are listed, so longer bonds may be left out.", "The remaining notes are on the crystal's structure and ground state.", "Tm is calculated as trivalent, with its 4f electrons held in the core, so their moment and levels are left out. Its PAW file is pslibrary's, regenerated with an added f projector that was set by agreement with VASP.", "Tm's empty 4f level may really lie below the conduction band, and narrow the gap.", "The gap in r²SCAN+rVV10 is usually too narrow, unless a real 4f level lies inside it."], "caution": "Some of these results are doubtful; see the notes after them.", "structure": {"cell": {"a": 3.995, "c": 23.999}, "sites": [["Cs", "3a", 0, 0, 0], ["Tm", "3b", 0, 0, 0.5], ["S", "6c", 0, 0, 0.2269]], "relaxed_in": "r²SCAN+rVV10", "starting_structure": "a calculated one from the Materials Project"}, "values": {"host_band_gap_eV": 3.68, "stable_charges": [0, -1, -2], "further_charges_may_be_stable": true, "transition_levels": [{"charges": "0/-1", "above_valence_band_eV": null, "below_conduction_band_eV": null}, {"charges": "-1/-2", "above_valence_band_eV": 1.22, "below_conduction_band_eV": 2.46}]}, "ground_state": {"method": "r²SCAN+rVV10", "program": "our DFT code", "energy_above_hull_meV_per_atom": 0, "magnetic_order_without_4f_moments": "none"}, "notes_on_the_results": {"notes": ["VASP then ran DD-RSH-CAM on three of the defect's structures and on the perfect cell, with the atoms held. Those are the states that were stable in r²SCAN or might become so, and the hybrid hasn't tested any other charge. The valence-band top is the perfect cell's highest level, moved by r²SCAN's step from its k-point to the true top, and the gap of 3.7 eV is DD-RSH-CAM's by our DFT code. The 4f electrons of Tm are held in the core, so any band edge, level or trapping that they would bring is left out. DD-RSH-CAM's share of exact exchange falls from 100% at short range to 21% at long range, which is the inverse of the crystal's electronic permittivity, and is half way between at 0.4 Å.", "As the Fermi level rises through the gap, the defect's charge goes from 0 to −1, then −2. (0/−1) isn't settled: at a charge of 0, a further hole may well be held like the one before it, but this method can't show by how much. (−1/−2) lies 1.22 eV above the valence-band top and 2.46 eV below the conduction-band bottom. It isn't known whether the defect can turn positive.", "Counting from the valence-band top, the study from r²SCAN+rVV10's energies, in HSE06's gap of 3.0 eV, has (0/−1) not settled; (−1/−2) at 1.21 eV. That puts (−1/−2) 1.79 eV below HSE06's conduction-band bottom. That study's energy at a charge of −1 isn't plain r²SCAN's, whose self-interaction tends to spread a carrier. The trapped hole's energy is taken from its orbital, as calculated in the same structure without that carrier.", "At a charge of −2, it has 6 S at 3.16 Å, where Tm had 6 S at 2.72 Å. At a charge of −1, with one unpaired electron and 61% of the atoms' spin on one S, it has 6 S at 3.04 to 3.19 Å, where Tm had 6 S at 2.72 Å.", "With self-interaction taken out, the study in r²SCAN traps a hole 1.21 eV from the valence-band top, at a charge of −1. Methods can differ by half an eV or more on such a carrier, even on one structure.", "Another form of this crystal is 2 meV per atom lower, so this one may be unstable to a distortion that this supercell can't hold."], "on_the_method": {"known_error": "This sort of defect wasn't checked systematically, but donors' levels deeper than 0.1 eV were 0.4 eV from measured ones on average, and anion vacancies' 0.2 eV."}}, "run_times": {"this_property": ["Our DFT code, r²SCAN DFPT permittivity and Born charges with their ground state (4 atoms, 100 k-points, 240-point k-mesh for the field's response in a reduced basis, 1,600-point k-mesh for the sum of the electric susceptibility): 1.8 min on 4 vCPUs (AMD EPYC).", "Our DFT code, RPA@r²SCAN dielectric matrix at one q-point with its ground state (4 atoms, 4 k-points, 993 empty bands, 150 eV screening cutoff): 6 s on 16 vCPUs (Intel Xeon).", "Our DFT code, DD-RSH-CAM single point (4 atoms, 100 k-points): 26 s on 16 vCPUs (Intel Xeon).", "Our DFT code, DD-RSH-CAM's screened stand-in single point with band energies (4 atoms, 100 k-points, bands at 1 k-point): 37 s on 16 vCPUs (Intel Xeon).", "Our DFT code, r²SCAN single point, 2 runs (4 atoms): 5 s (100 k-points) and 6 s (392 k-points) on 4 vCPUs (AMD EPYC).", "Our DFT code, r²SCAN single point with band energies, 3 runs (4 atoms): from 6 s (100 k-points, bands at 13 k-points) to 7 s (100 k-points, bands at 60 k-points) on 4 vCPUs (AMD EPYC), summing to 19 s.", "Our DFT code, HSE06 single point with band energies (4 atoms, 100 k-points, bands at 1 k-point): 16 s on 16 vCPUs (AMD EPYC).", "Our DFT code, r²SCAN DFPT Γ-point phonons, permittivity and Born charges with their ground state (4 atoms, 100 k-points, 240-point k-mesh for the field's response in a reduced basis, 1,600-point k-mesh for the sum of the electric susceptibility): 3.3 min on 4 vCPUs (AMD EPYC).", "pydefect, finite-size charge corrections, 16 runs: 2 to 4 s each on 4 vCPUs, summing to 37 s.", "Its runs, timed or not, include those on the perfect crystal, and the semilocal search for the defect's structures."]}}